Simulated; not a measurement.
{"material": "amorphous SiO₂/largely crystalline HfO₂ with an oxide layer of 50% In and 50% Nd", "family": "dipole layers between amorphous silica and largely crystalline hafnia", "design": {"dopant": "Nd", "codopant": "In", "share": 50}, "added_cations_1e14_per_cm2": {"In": 3.63, "Nd": 3.63}, "method": "Learned potentials made this structure. NEP89 quenched the two films, and PET-MAD relaxed them, and then, with every mass set to 25 u, melted the middle of the stack at 5000 K, held it at 3200 K for 4.5 ps, cooled it to 1400 K in 9 ps and then to 100 K, and relaxed it. r²SCAN in our DFT code at 500 eV (PAW, Γ point, dipole correction) then relaxed it for up to 12 steps, towards 0.12 eV/Å. Atoms tagged 0 stayed where the potentials put them, and those tagged 2 moved as one body. The undoped stacks' and crystalline oxides' values were calculated beforehand in our DFT code, with the same PAW files. A threshold shift is the vacuum step of a blank, which is the same stack with a layer of HfO₂, less this stack's. The learned potential is poor for open 4f shells, so it melted La in place of Nd, and only the DFT relaxation tells the two apart. There Nd is trivalent, with its 4f electrons held in the core, so their levels are left out of the gap.", "check_against_measurements": "This method missed its check: for six elements, differences between mean shifts were 0.32 V off, where 0.25 was allowed and predicting no change gives 0.44. That supports a large change's direction, and not its size. The other quantities are unchecked. No measured shift was compared for In. No measured shift was compared for Nd.", "limits": "There is no silicon channel, gate metal or fixed charge, and the layer was put at the interface by hand. The potentials have no explicit long-range electrostatics. PET-MAD's energies favour large dipoles more than r²SCAN's do, so it probably exaggerates differences between layers. The slab's free faces can set its gap. The melt's height is fixed by an assumed volume for each oxide, which the added thickness mostly repeats.", "note": "This is one small glass. Its step scatters from glass to glass by 0.6 to 1.2 V, depending on the layer, so only the mean of many is a prediction. A state's shares are as our DFT code divides it among the atoms, and another division would give other shares.", "caution": "Some of these results are doubtful; see the notes after them.", "zero_of_the_shifts": "The blank only adds HfO₂ to HfO₂, which should shift nothing, yet its vacuum step lies 0.26 ± 0.05 V from that of the stack with no layer, for an unknown cause. So the zero of these shifts is unsure by about that much, and those from the blank were mostly more negative than the measured ones.", "threshold_shift_of_all_cells_V": {"mean": -0.443, "standard_error": 0.072, "cells": 127, "mean_from_the_stack_with_no_layer": -0.181}, "r2SCAN": {"vacuum_step_hafnia_less_silica_eV": -0.082, "slab_gap_eV": 3.516, "highest_filled_state_shares": {"Si": 0.0, "O": 0.96, "Hf": 0.03, "Nd": 0.0, "In": 0.0}, "lowest_empty_state_shares": {"Si": 0.04, "O": 0.57, "Hf": 0.09, "Nd": 0.05, "In": 0.25}, "threshold_shift_V": -1.459, "largest_force_left_eV_per_angstrom": 0.081, "dopants": {"In": {"effective_coordination_number": 5.13, "oxygen_bond_angstrom": 2.156, "share_of_its_oxygens_on_Si": 0.19, "share_of_its_oxygens_on_Hf": 0.86}, "Nd": {"effective_coordination_number": 5.31, "oxygen_bond_angstrom": 2.412, "share_of_its_oxygens_on_Si": 0.72, "share_of_its_oxygens_on_Hf": 0.39}}, "Si_O_Si_bridges": 39, "oxygens_on_one_Si": 18, "O_O_bonds": 0}, "structure_from_the_learned_potentials": {"cell_angstrom": [10.5, 10.5, 30.0], "elements": "Si O Si O O O O Si Si Si O Si Si O O O O O Si O O O Si Si O O Si O O Si Si O Si O O O O O Si O O Si O O O O O Si Si O O O O Si Si O O O O O O Si Si O O O O Si O Si O O O Hf Hf O Hf Hf O Hf Hf O O O O O O O O O Hf Hf Hf O O O O O O O Hf Hf Hf Hf O O O O Hf O O O Hf O O Hf O O O O O Hf O O O O O Hf O O O O Hf O Hf Hf Hf Hf O O O O O Hf Nd O In O O Nd O O In In O In Nd O Nd O O O O O", "tags": "11111001000011011001110101010110000100111000010100101100000111001011101122211121121121111122211112121112121211111212221211212212111211111211122111111111111111111111", "positions_angstrom": [[6.564, 6.891, 9.967], [6.748, 0.747, 15.186], [2.323, 4.832, 11.864], [3.425, 1.044, 12.45], [7.212, 0.323, 10.078], [4.228, 0.771, 6.27], [3.615, 0.023, 8.624], [0.176, 5.127, 9.868], [8.544, 1.323, 6.386], [1.654, 8.799, 6.89], [7.317, 7.693, 6.367], [6.32, 3.353, 6.422], [7.868, 4.296, 11.071], [6.951, 3.137, 10.407], [10.498, 6.438, 8.811], [7.128, 5.781, 11.044], [9.225, 4.506, 10.179], [3.289, 8.769, 6.721], [4.272, 9.977, 7.239], [4.099, 4.693, 17.04], [0.257, 8.9, 12.244], [10.211, 5.467, 13.848], [1.027, 1.058, 6.101], [5.654, 3.033, 9.43], [3.034, 5.487, 8.287], [4.445, 2.231, 10.197], [7.544, 6.204, 7.009], [7.053, 8.276, 10.658], [8.376, 9.32, 8.25], [5.433, 7.248, 14.352], [7.0, 9.796, 11.336], [3.107, 3.1, 7.396], [0.102, 6.146, 7.231], [7.594, 2.522, 5.837], [7.888, 10.376, 5.97], [8.384, 9.78, 12.242], [9.104, 5.886, 6.702], [1.35, 9.315, 8.432], [3.107, 1.853, 11.106], [9.787, 0.058, 10.197], [0.876, 5.457, 11.321], [2.081, 4.222, 7.931], [1.308, 1.248, 7.706], [0.946, 4.78, 6.924], [2.177, 1.953, 5.323], [10.494, 1.023, 12.649], [8.712, 1.345, 8.03], [5.494, 5.299, 17.715], [7.343, 9.203, 6.97], [6.665, 4.953, 6.429], [5.773, 10.18, 12.231], [1.139, 9.95, 5.843], [5.61, 6.858, 18.109], [4.08, 5.695, 9.509], [8.544, 0.18, 9.154], [5.803, 9.532, 7.362], [6.145, 2.661, 7.9], [0.892, 7.412, 6.581], [7.179, 6.339, 8.588], [8.218, 4.01, 12.603], [1.16, 3.965, 9.25], [9.958, 10.253, 11.835], [2.012, 0.276, 8.818], [4.918, 3.121, 5.585], [3.426, 5.564, 10.97], [10.025, 1.533, 5.741], [2.0, 0.981, 10.264], [10.248, 6.151, 15.321], [5.162, 4.548, 9.28], [3.613, 2.255, 6.096], [4.97, 7.046, 9.651], [4.064, 7.9, 13.834], [1.951, 9.641, 22.828], [8.957, 7.97, 23.959], [0.218, 5.533, 22.35], [0.208, 3.64, 21.357], [8.984, 2.64, 21.783], [8.524, 0.89, 16.381], [8.966, 4.544, 22.856], [3.49, 3.539, 18.955], [5.448, 7.512, 20.1], [7.208, 6.725, 24.086], [6.733, 7.194, 13.387], [3.656, 8.937, 20.192], [5.455, 1.578, 23.533], [7.202, 6.428, 20.445], [6.471, 9.18, 20.087], [10.316, 1.118, 17.512], [4.062, 0.088, 14.995], [6.878, 4.708, 17.089], [3.698, 0.242, 23.366], [7.199, 0.242, 23.377], [5.454, 7.978, 23.952], [4.637, 10.072, 17.984], [5.464, 4.36, 19.086], [1.815, 4.431, 18.766], [1.767, 10.204, 18.368], [3.71, 9.164, 24.669], [2.566, 4.952, 13.447], [8.958, 1.574, 23.549], [3.592, 0.363, 19.44], [0.592, 8.83, 16.941], [3.662, 4.204, 15.008], [3.718, 5.536, 22.349], [0.589, 9.112, 20.397], [1.956, 1.578, 23.531], [7.208, 3.644, 21.117], [1.946, 7.071, 22.152], [7.531, 3.566, 18.945], [3.744, 1.054, 21.548], [1.526, 10.048, 15.648], [3.483, 1.961, 17.778], [1.908, 2.63, 21.779], [5.468, 4.55, 22.846], [8.943, 9.938, 19.544], [0.197, 0.24, 23.376], [5.448, 7.07, 22.146], [3.707, 6.723, 24.089], [9.422, 7.468, 18.105], [0.203, 9.16, 24.677], [5.183, 5.701, 14.859], [7.161, 0.406, 19.408], [7.197, 9.163, 24.677], [3.681, 6.283, 20.413], [1.967, 4.548, 22.847], [0.208, 6.719, 24.095], [7.158, 1.1, 21.559], [7.222, 5.534, 22.348], [0.162, 1.15, 21.556], [7.421, 1.93, 17.755], [8.791, 2.007, 19.829], [5.456, 9.643, 22.817], [5.476, 10.023, 16.266], [9.111, 4.598, 18.84], [0.264, 5.582, 18.418], [0.173, 0.508, 19.55], [5.46, 2.509, 21.703], [1.954, 7.973, 23.957], [2.016, 1.855, 19.856], [0.277, 6.321, 20.4], [1.508, 7.368, 18.194], [8.96, 7.067, 22.151], [8.951, 9.637, 22.831], [2.022, 7.742, 20.15], [8.841, 7.24, 12.8], [5.118, 3.101, 14.285], [5.245, 1.111, 13.611], [9.321, 9.463, 16.111], [2.132, 2.856, 15.266], [0.207, 3.034, 13.776], [5.999, 8.152, 15.669], [8.99, 2.491, 15.185], [9.066, 7.908, 20.217], [1.847, 1.313, 16.706], [8.628, 6.586, 15.357], [7.874, 7.972, 16.802], [2.428, 9.443, 13.622], [0.668, 7.496, 15.396], [7.302, 4.218, 14.819], [5.388, 1.69, 19.758], [2.321, 3.221, 11.58], [3.688, 3.593, 21.126], [0.174, 5.099, 16.438], [7.226, 9.934, 17.471]]}, "structure_after_r2SCAN": {"cell_angstrom": [10.5, 10.5, 30.0], "elements": "Si O Si O O O O Si Si Si O Si Si O O O O O Si O O O Si Si O O Si O O Si Si O Si O O O O O Si O O Si O O O O O Si Si O O O O Si Si O O O O O O Si Si O O O O Si O Si O O O Hf Hf O Hf Hf O Hf Hf O O O O O O O O O Hf Hf Hf O O O O O O O Hf Hf Hf Hf O O O O Hf O O O Hf O O Hf O O O O O Hf O O O O O Hf O O O O Hf O Hf Hf Hf Hf O O O O O Hf Nd O In O O Nd O O In In O In Nd O Nd O O O O O", "tags": "11111001000011011001110101010110000100111000010100101100000111001011101122211121121121111122211112121112121211111212221211212212111211111211122111111111111111111111", "positions_angstrom": [[6.546, 6.893, 9.959], [6.466, 0.607, 15.051], [2.24, 4.857, 11.821], [3.283, 1.008, 12.399], [7.157, 0.321, 9.997], [4.228, 0.771, 6.27], [3.615, 0.023, 8.624], [0.133, 5.096, 9.83], [8.544, 1.323, 6.386], [1.654, 8.799, 6.89], [7.317, 7.693, 6.367], [6.32, 3.353, 6.422], [7.846, 4.283, 11.044], [6.926, 3.125, 10.389], [10.498, 6.438, 8.811], [7.152, 5.797, 11.023], [9.186, 4.458, 10.126], [3.289, 8.769, 6.721], [4.272, 9.977, 7.239], [3.608, 4.637, 16.901], [0.118, 9.026, 12.313], [10.002, 5.646, 13.604], [1.027, 1.058, 6.101], [5.623, 3.012, 9.432], [3.034, 5.487, 8.287], [4.436, 2.17, 10.18], [7.544, 6.204, 7.009], [7.024, 8.275, 10.676], [8.376, 9.32, 8.25], [5.091, 7.228, 14.246], [6.887, 9.842, 11.273], [3.107, 3.1, 7.396], [0.102, 6.146, 7.231], [7.594, 2.522, 5.837], [7.888, 10.376, 5.97], [8.234, 9.844, 12.235], [9.104, 5.886, 6.702], [1.35, 9.315, 8.432], [3.063, 1.863, 11.07], [9.737, 0.087, 10.232], [0.814, 5.451, 11.253], [2.081, 4.222, 7.931], [1.308, 1.248, 7.706], [0.946, 4.78, 6.924], [2.177, 1.953, 5.323], [10.257, 1.184, 12.656], [8.712, 1.345, 8.03], [5.0, 5.287, 17.543], [7.343, 9.203, 6.97], [6.665, 4.953, 6.429], [5.626, 10.208, 12.113], [1.139, 9.95, 5.843], [4.995, 6.842, 17.941], [4.05, 5.7, 9.538], [8.544, 0.18, 9.154], [5.803, 9.532, 7.362], [6.145, 2.661, 7.9], [0.892, 7.412, 6.581], [7.179, 6.339, 8.588], [8.113, 3.982, 12.581], [1.126, 3.939, 9.214], [9.812, 10.36, 11.89], [2.012, 0.276, 8.818], [4.918, 3.121, 5.585], [3.364, 5.647, 10.985], [10.025, 1.533, 5.741], [1.944, 1.01, 10.231], [10.026, 6.239, 15.111], [5.11, 4.526, 9.339], [3.613, 2.255, 6.096], [4.961, 7.041, 9.63], [3.812, 7.963, 13.649], [1.432, 9.645, 22.643], [8.438, 7.973, 23.773], [-0.301, 5.537, 22.165], [-0.307, 3.656, 21.177], [8.472, 2.651, 21.613], [8.149, 1.001, 16.274], [8.448, 4.547, 22.67], [3.007, 3.538, 18.814], [4.946, 7.462, 19.913], [6.689, 6.728, 23.901], [6.422, 6.935, 13.354], [3.207, 8.928, 19.941], [4.937, 1.581, 23.347], [6.671, 6.332, 20.254], [6.176, 9.02, 19.932], [9.909, 1.299, 17.369], [3.792, 0.154, 14.947], [6.391, 4.737, 16.891], [3.18, 0.246, 23.18], [6.681, 0.245, 23.192], [4.936, 7.982, 23.766], [4.579, 10.272, 18.066], [4.995, 4.354, 18.912], [1.337, 4.436, 18.592], [1.341, 10.237, 18.192], [3.191, 9.168, 24.483], [2.333, 4.996, 13.402], [8.439, 1.577, 23.363], [3.109, 0.394, 19.302], [0.297, 8.865, 16.808], [3.337, 4.125, 14.909], [3.199, 5.54, 22.163], [0.103, 9.164, 20.17], [1.438, 1.581, 23.345], [6.703, 3.646, 20.962], [1.428, 7.074, 21.966], [7.06, 3.574, 18.784], [3.21, 1.02, 21.355], [1.251, 10.078, 15.529], [3.054, 1.938, 17.641], [1.388, 2.652, 21.614], [4.949, 4.554, 22.66], [8.44, 10.048, 19.39], [-0.322, 0.243, 23.19], [4.929, 7.073, 21.961], [3.189, 6.726, 23.904], [9.028, 7.503, 17.963], [-0.316, 9.163, 24.492], [4.738, 5.726, 14.816], [6.538, 0.355, 19.216], [6.678, 9.166, 24.492], [3.16, 6.269, 20.239], [1.448, 4.551, 22.662], [-0.311, 6.722, 23.91], [6.648, 1.083, 21.363], [6.704, 5.538, 22.163], [-0.338, 1.176, 21.383], [6.911, 1.919, 17.602], [8.328, 2.085, 19.653], [4.938, 9.646, 22.631], [5.154, 10.009, 16.204], [8.623, 4.621, 18.565], [-0.206, 5.596, 18.242], [-0.341, 0.581, 19.388], [4.968, 2.55, 21.554], [1.435, 7.977, 23.772], [1.534, 1.898, 19.683], [-0.214, 6.327, 20.208], [1.107, 7.358, 18.038], [8.442, 7.07, 21.965], [8.432, 9.641, 22.646], [1.523, 7.763, 19.991], [8.562, 7.371, 12.772], [4.894, 3.122, 14.182], [5.064, 1.1, 13.556], [9.058, 9.571, 15.97], [1.73, 2.876, 15.09], [-0.269, 3.2, 13.793], [5.678, 8.15, 15.536], [8.483, 2.652, 15.101], [8.482, 7.998, 20.038], [1.406, 1.385, 16.552], [8.407, 6.715, 15.12], [7.627, 8.064, 16.567], [2.203, 9.53, 13.564], [0.45, 7.555, 15.256], [6.862, 4.467, 14.629], [4.873, 1.765, 19.643], [2.374, 3.273, 11.488], [3.183, 3.602, 20.978], [-0.194, 5.124, 16.208], [6.935, 9.926, 17.295]]}, "notes_on_the_results": {"known_limit": "Where our DFT code holds a lanthanide's 4f shell in the core, it uses pslibrary's PAW files with an added f projector. That projector was set by agreement with VASP, so a repeat in VASP isn't wholly independent. "}, "run_times": ["melt and quench of 2 cells with the learned potential PET-MAD, 64 runs (164 atoms): 2,757 to 4,960 s each on 4 vCPUs (AMD EPYC, Intel Xeon).", "r²SCAN relaxation in our DFT code, 127 runs (164 atoms): 118 to 1,465 s each on 16 vCPUs (AMD EPYC, Intel Xeon).", "HSE06 single point in our DFT code, 4 runs (164 atoms): 840 to 1,235 s each on 16 vCPUs (Intel Xeon)."]}